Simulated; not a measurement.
{"formula": "VMo2B4", "space_group": "Immm", "property": "optical response and colour of a metal", "method": {"name": "r²SCAN", "program": "dft", "known_error": "In our tests on 21 metals, its reflectance near 633 nm missed the measured one by 4 percentage points in the median, but by 19 to 28 in copper, TiN and AuAl₂, and in an earlier test by 38 in VN."}, "notes": ["The spectrum is that of independent particles, without local fields or spin–orbit coupling. The free electrons' damping isn't calculated, but taken as 0.1 eV. The transitions between bands are smeared by 0.1 eV, and their lifetimes, which would smooth peaks and dips, are left out.", "A reflectance is a flat surface's at normal incidence, and the colour is that of its mirror reflection in daylight. They and ε are means over polarisations. The film is free-standing and has that mean ε, and the sunlight is AM1.5G. The sphere is far smaller than the wavelength, and a value for a range is a mean over photon energy.", "These are the figures of the magnetic order that is given, and can change much with that order. The plasma energy and colour can be far off if the moments are false.", "The lowest plasmon is taken as the first energy at which ε₁ rises through zero with an ε₂ under 2, or under 5 if that zero is sharp."], "caution": "The crystal's structure or ground state is in some doubt; see the notes after the results.", "structure": {"cell": {"a": 3.042, "b": 3.094, "c": 13.746}, "sites": [["V", "2a", 0, 0, 0], ["Mo", "4j", 0.5, 0, 0.1847], ["B", "4i", 0, 0, 0.4375], ["B", "4j", 0.5, 0, 0.37]], "relaxed_in": "r²SCAN", "starting_structure": "a guess, made by putting other elements into a structure that a learned potential had relaxed, and scaling its cell"}, "values": {"unscreened_plasma_energy_of_free_electrons_eV": 5.1, "least_unscreened_plasma_energy_over_polarisations_eV": 4.72, "polarisation_of_plasmon_and_onset": "along b", "lowest_plasmon_eV": null, "interband_onset_eV": null, "reflectance_percent": {"450 nm": 46, "550 nm": 54, "633 nm": 62, "650 nm": 64}, "permittivity_at_633_nm": {"ε1": -8.5, "ε2": 18}, "interband_ε2": {"0.5 eV": 131, "0.75 eV": 66, "1 eV": 46, "1.25 eV": 38, "1.5 eV": 30, "2 eV": 17, "3 eV": 12, "5 eV": 13}, "plasmonic_quality_−ε1/ε2_at_633_nm": 0.48, "colour_CIELAB": {"L*": 79, "a*": 2, "b*": 9, "C*": 9}, "sunlight_absorbed_by_an_opaque_piece_percent": 35, "daylight_through_a_10_nm_film_percent": 27, "width_of_hyperbolic_range_eV": 0.0, "absorption_of_a_small_sphere_in_water_um2_per_um3": {"400 to 700 nm": 17, "700 to 1350 nm": 3.7}, "mean_interband_ε2_from_800_to_2500_nm": 56}, "ground_state": {"method": "r²SCAN", "program": "dft", "energy_above_hull_meV_per_atom": 24, "magnetic_order": "antiferromagnetic", "kind_of_order_is_decided_in_this_method": false}, "notes_on_the_results": {"notes": ["The free electrons' plasma energy is 5.10 eV (4.7 along a, 5.4 along b and 5.2 along c). The plasmon is given for light polarised along b, where the crystal conducts best. That polarisation's ε₁ first rises through zero at 2.98 eV, but with an ε₂ of 14 that is too damped to count as a plasmon. That polarisation has no plasmon up to 24 eV.", "For light polarised along b, the ε₂ of the transitions between bands is already over 1 at 0.3 eV, the lowest energy that is looked at, so no onset is given.", "At 633 nm, depending on the polarisation, it reflects 60% along a, 67% along b and 60% along c, a contrast of 6 points by the unrounded values.", "The absorption of a small sphere of it in water has no strong, clear peak between 0.5 and 5 eV, but rises to 38 μm² per μm³ by 5 eV. The sphere's plasmon needs ε₁ near −3.5 and a small ε₂.", "From 2.47 eV to 2.97 eV, ε₁ is negative for one polarisation and positive for another, and that is the widest of several such stretches. But to count as hyperbolic it has to be larger in size than ε₂ in both, and no such range is 0.05 eV wide. Within that stretch it comes nearest at 2.78 eV, where ε is 1.5 + 13i along a, −1.8 + 14i along b and 0.89 + 10i along c.", "The remaining notes are on the crystal's structure and ground state.", "The magnetic order is undecided, since the lowest states are too close to rank with confidence. Only some starts reach its moments, and DFT often gives such a metal moments that the real one lacks, so this one's may not be real."]}, "run_times": {"this_property": ["r²SCAN single point with independent-particle optics (14 atoms, 800 k-points, 132 bands, k·p interpolation between the k-points, spin-polarised): 2.5 min on 16 vCPUs (AMD EPYC)."]}}